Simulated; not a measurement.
{"formula": "TaN", "space_group": "P-6m2", "property": "electron–phonon coupling and superconductivity", "method": {"name": "An attempt at harmonic phonons and their coupling to the electrons by linear response in r²SCAN, without spin–orbit coupling, and then at the isotropic Eliashberg equations, with an assumed μ* of 0.13, the conventional value (arXiv:cond-mat/9604124), which we take at the phonons' root mean square energy", "program": "dft"}, "notes": ["The DFT code relaxed the crystal again in r²SCAN, where its volume is the same. Linear response gave its harmonic phonons and their coupling to the electrons, on a mesh that stands for a supercell 12 Å wide. The electrons' smearing of 0.4 eV, with which the phonons were calculated, can hide a weak charge-density wave.", "Spin–orbit coupling is left out, which may matter with Ta.", "The remaining notes are on the crystal's structure and ground state.", "A real form can lie above another if it is made at high pressure or temperature. DFT can also misrank two forms, as r²SCAN puts rutile above anatase, and hcp Co above bcc."], "caution": "Some of these results are doubtful; see the notes after them.", "structure": {"cell": {"a": 2.936, "c": 2.885}, "sites": [["Ta", "1a", 0, 0, 0], ["N", "1d", "1/3", "2/3", 0.5]], "relaxed_in": "r²SCAN", "starting_structure": "a measured one from the Crystallography Open Database"}, "values": {"electron_phonon_coupling_lambda": null, "superconducting_temperature_K": null}, "ground_state": {"method": "r²SCAN", "program": "dft", "energy_above_hull_meV_per_atom": 22, "magnetic_order": "none"}, "notes_on_the_results": {"notes": ["No value is given. It is a semimetal or a poor metal, with a plasma energy of 0.9 eV in r²SCAN, whose few carriers depend too much on the functional and the mesh.", "The run's numbers follow all the same. They may be far off.", "Coupling: λ = 0.03, with 0.03 states per eV per atom at r²SCAN's Fermi level. The phonons that couple have a logarithmic mean of 14.1 meV and a root mean square of 39.5 meV, so λ⟨ω²⟩ = 49 meV². That product goes inversely as the mass of the atoms that move, so it weighs light atoms most, and compares the strength of scattering only between crystals of like masses. The highest phonon is 78.8 meV.", "Phonons under 9.4 meV give half of λ. By wavevector, the 1% of the zone that couples most strongly gives half. The three lowest of the 6 branches give 68%. By the atoms that move, Ta gives 0.02 and N gives 0.01.", "Transition: the isotropic Eliashberg equations give none down to 0.1 K with an assumed repulsion of μ* = 0.13, or even 0.10.", "The coupling makes the electrons 1 + λ = 1.03 times as heavy, and with that their heat capacity over the temperature is γ = 0.13 mJ/(mol K²) per formula unit. The bands alone give a plasma energy of E = 0.9 eV and a Fermi speed of v = 0.36 × 10⁶ m/s, in the mean over directions. With no isotropic transition, no gap, penetration depth or coherence length is given.", "With an eighth of the points on the mesh for the Fermi surface, λ comes out 6% higher. That is usually mostly the coarser mesh's own error, and no error bar. The full mesh's density of states is within 3% of the converged one. The phonons' own mesh wasn't refined.", "The remaining notes are on the crystal's structure and ground state.", "The crystal lies 22 meV per atom above another structure of this formula, a measured one (COD 2106407) in space group P-62m."], "on_the_method": {"known_error": "In our tests on 39 superconductors it gave 0.3 to 5.5 times the measured transition temperature, and typically 1.3 times, on 20 its λ was typically 1.5 times the value inferred from experiment, and a few metals that hardly superconduct, or don't, got transitions of up to 12 K. Those runs had passed the checks that this one failed."}}, "run_times": {"this_property": ["r²SCAN single point (2 atoms, 8×8×8 k-mesh): 5 s on 4 vCPUs (Intel Xeon Platinum 8488C).", "r²SCAN relaxation, 2 runs (2 atoms): 6 s (17×17×17 k-mesh, 4 steps) and 8 s (23×23×23 k-mesh, 2 steps) on 4 vCPUs.", "r²SCAN DFPT electron–phonon coupling with its ground state, Boltzmann resistivity and Eliashberg equations (2 atoms, 12×12×12 k-mesh, 4×4×4 q-mesh, 34×34×34 fine k- and q-mesh): 3.8 min on 16 vCPUs (AMD EPYC).", "Together these used 62 vCPU-minutes."]}}